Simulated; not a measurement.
{"formula": "Ca3Al2", "space_group": "P4_2/mnm", "property": "plasma frequency and Fermi velocity", "method": {"name": "r²SCAN", "program": "The DFT code and BoltzTraP2 26.3.1", "known_error": "In our tests on 28 metals, its plasma frequencies missed the measured ones by 13% in the median and were mostly too high, most of all in the magnets Fe and FeSn, at 1.7 and 2.6 times the measured."}, "notes": ["BoltzTraP2 interpolated the bands from 330 irreducible k-points. The sums over the Fermi surface are at 300 K, without spin–orbit coupling. The plasma frequency is Drude's, unscreened. All electrons are taken to have one mean free path λ, which isn't calculated. Correlations that make electrons heavier are left out.", "These are the figures of the magnetic order that is given, and can change much with that order."], "structure": {"cell": {"a": 8.626, "c": 7.762}, "sites": [["Ca", "4d", 0, 0.5, 0.25], ["Ca", "4f", 0.1517, 0.1517, 0], ["Ca", "4g", 0.2916, 0.7084, 0], ["Al", "8j", 0.3864, 0.3864, 0.1833]], "relaxed_in": "r²SCAN", "starting_structure": "a calculated one from the Alexandria database"}, "values": {"plasma_frequency_eV": 1.15, "rms_fermi_velocity_1e5_m_per_s": 1.68, "resistivity_times_mean_free_path_1e-16_ohm_m2": 70.5, "lowest_plasma_frequency_eV": 1.05, "highest_plasma_frequency_eV": 1.33, "resistivity_times_mean_free_path_along_best_axis_1e-16_ohm_m2": 53.5, "resistivity_times_mean_free_path_along_worst_axis_1e-16_ohm_m2": 83.9}, "ground_state": {"method": "r²SCAN", "program": "dft", "energy_above_hull_meV_per_atom": 18, "magnetic_order": "antiferromagnetic"}, "notes_on_the_results": {"notes": ["The plasma frequency is 1.05 eV in the ab plane and 1.33 along c, with a root mean square of 1.15. On their own k-mesh, these sums have 0.52 states per eV and atom at the Fermi level.", "The resistivity times λ is 83.9 × 10⁻¹⁶ Ω m² in the ab plane and 53.5 along c, with a harmonic mean of 70.5.", "The remaining notes are on the crystal's structure and ground state.", "Each spin is spread over several atoms or lies between them. The spin density's absolute value adds up to 0.81 μB per formula unit, and the moments within atomic spheres, without their signs, to 0.14. The state that counts as parallel spins has a net moment of 0.68 μB per formula unit. DFT often gives a metal weak moments that the real one lacks, so this one's may not be real."]}, "run_times": {"this_property": ["r²SCAN single point with band energies, 9 runs (40 atoms, 96 k-points, spin-polarised): from 4.7 min (bands at 12 k-points) to 20 min (bands at 320 k-points) on 16 vCPUs (Intel Xeon), summing to 2.0 h.", "BoltzTraP2, band interpolation and Boltzmann transport, 5 runs (40 atoms, 30 bands): from 3 s (12 irreducible k-points) to 8 s (330 irreducible k-points) on 16 vCPUs, summing to 25 s.", "Together these used 32 vCPU-hours."]}}